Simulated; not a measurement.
{"formula": "Sr(OH)I", "space_group": "Pnma", "property": "phonon spectrum", "method": {"name": "harmonic phonons by finite displacements in r²SCAN", "program": "The DFT code for the forces and phonopy 4.13 for the interpolation, with our own scripts for the force constants and sums", "known_error": "In our tests of r²SCAN on insulators without moments, the highest optical frequency at Γ, without any longitudinal shift, was typically 1.3% from the measured one (91 crystals) and the entropy at 298 K 1.2% (62), with nine in ten within about 6 and 4%, but one soft polar mode was 30% too low."}, "notes": ["The force constants are from frozen waves at 12 distinct wavevectors, on a superlattice that is at least 15 Å across.", "The LO–TO splitting is from Born charges and ε∞ found by perturbation theory with r²SCAN.", "The optical frequencies at Γ are without the shift of the longitudinal modes.", "The sums over the modes are given whether or not the crystal survives to each temperature, and leave out anharmonicity and thermal expansion.", "An instability between the calculated wavevectors could be missed, as could a weak one to a uniform strain.", "The Debye temperature is that of a Debye spectrum with the same mean frequency, and can lie far from the usual one, which rests on the sound waves.", "The dispersion's lines are in the reciprocal axes of the conventional cell, and run from Γ up to the wave that doubles the primitive cell. A point with * is interpolated, which is least sure for the lowest branches, and can make a real mode imaginary. At ζ = 0 the longitudinal modes have their shift for that direction.", "Wavevectors q are in the reciprocal axes of the conventional cell.", "The values leave out spin–orbit coupling.", "The remaining notes are on the crystal's structure and ground state.", "The gap in r²SCAN is typically 20 to 30% too narrow, by our tests.", "With spin–orbit coupling a gap in r²SCAN is usually too narrow, so it needn't be nearer the real one than the gap without."], "values": {"has_imaginary_modes": false, "highest_frequency_cm-1": 3773, "optical_frequencies_at_gamma_cm-1": [36, 42, 44, 46, 47, 48, 52, 60, 61, 65, 76, 77, 79, 81, 83, 89, 95, 102, 103, 149, 153, 249, 252, 271, 285, 299, 299, 309, 310, 311, 317, 318, 322, 544, 546, 549, 556, 556, 557, 563, 590, 3770, 3771, 3771, 3771], "highest_longitudinal_frequency_at_gamma_cm-1": 3773, "frequencies_at_zone_boundary_cm-1": {"q = (0, 0, 1/2)": [24, 24, 26, 26, 40, 40, 42, 42, 57, 57, 57, 57, 69, 69, 76, 76, 87, 87, 101, 101, 103, 103, 151, 151, 251, 251, 287, 287, 299, 299, 310, 310, 317, 317, 327, 327, 546, 546, 552, 552, 561, 561, 577, 577, 3770, 3770, 3772, 3772], "q = (1/2, 0, 0)": [29, 29, 34, 34, 44, 44, 50, 50, 51, 51, 60, 60, 65, 65, 78, 78, 85, 85, 92, 92, 103, 103, 156, 156, 253, 253, 280, 280, 299, 299, 311, 311, 317, 317, 323, 323, 550, 550, 554, 554, 560, 560, 580, 580, 3771, 3771, 3772, 3772], "q = (1/2, 0, 1/2)": [34, 34, 38, 38, 40, 40, 43, 43, 53, 53, 63, 63, 74, 74, 76, 76, 78, 78, 90, 90, 103, 103, 156, 156, 253, 253, 278, 278, 299, 299, 311, 311, 317, 317, 327, 327, 554, 554, 559, 559, 561, 561, 566, 566, 3771, 3771, 3772, 3772], "q = (0, 1/2, 0)": [44, 44, 53, 53, 53, 53, 59, 59, 65, 65, 75, 75, 78, 78, 81, 81, 86, 86, 94, 94, 151, 151, 156, 156, 257, 257, 259, 259, 275, 275, 275, 275, 353, 353, 353, 353, 544, 544, 548, 548, 573, 573, 615, 615, 3769, 3769, 3769, 3769], "q = (0, 1/2, 1/2)": [44, 44, 50, 50, 57, 57, 60, 60, 64, 64, 75, 75, 76, 76, 83, 83, 89, 89, 90, 90, 148, 148, 159, 159, 257, 257, 259, 259, 274, 274, 276, 276, 351, 351, 354, 354, 542, 542, 550, 550, 573, 573, 615, 615, 3769, 3769, 3769, 3769], "q = (1/2, 1/2, 0)": [50, 50, 50, 50, 57, 57, 57, 57, 70, 70, 70, 70, 78, 78, 78, 78, 90, 90, 90, 90, 153, 153, 153, 153, 258, 258, 258, 258, 275, 275, 275, 275, 353, 353, 353, 353, 545, 545, 545, 545, 590, 590, 590, 590, 3769, 3769, 3769, 3769], "q = (1/2, 1/2, 1/2)": [50, 50, 50, 50, 57, 57, 57, 57, 71, 71, 71, 71, 77, 77, 77, 77, 90, 90, 90, 90, 153, 153, 153, 153, 258, 258, 258, 258, 275, 275, 275, 275, 353, 353, 353, 353, 545, 545, 545, 545, 591, 591, 591, 591, 3769, 3769, 3769, 3769]}, "dispersion_cm-1": {"(ζ, 0, 0)": {"ζ = 0": [0, 0, 0, 36, 42, 44, 46, 47, 48, 52, 61, 61, 65, 76, 79, 81, 81, 89, 95, 102, 103, 104, 149, 153, 249, 252, 271, 297, 299, 299, 309, 310, 311, 317, 318, 342, 545, 549, 556, 556, 557, 563, 574, 590, 3770, 3771, 3771, 3773], "ζ = 1/4*": [16, 18, 35, 36, 43, 43, 45, 45, 45, 53, 58, 61, 68, 75, 75, 81, 82, 85, 93, 100, 102, 103, 152, 155, 251, 252, 273, 291, 299, 299, 310, 311, 313, 317, 317, 336, 547, 551, 555, 556, 557, 562, 576, 587, 3770, 3771, 3772, 3773], "ζ = 1/2": [29, 29, 34, 34, 44, 44, 50, 50, 51, 51, 60, 60, 65, 65, 78, 78, 85, 85, 92, 92, 103, 103, 156, 156, 253, 253, 280, 280, 299, 299, 311, 311, 317, 317, 323, 323, 550, 550, 554, 554, 560, 560, 580, 580, 3771, 3771, 3772, 3772]}, "(0, ζ, 0)": {"ζ = 0": [0, 0, 0, 36, 42, 44, 46, 47, 48, 52, 60, 65, 76, 77, 79, 81, 83, 89, 89, 95, 102, 103, 149, 153, 249, 252, 271, 285, 299, 309, 310, 311, 317, 318, 322, 337, 544, 545, 556, 556, 557, 563, 590, 608, 3770, 3771, 3771, 3771], "ζ = 1/4": [30, 31, 47, 51, 51, 57, 59, 61, 62, 62, 64, 72, 74, 74, 75, 76, 80, 85, 87, 99, 132, 139, 145, 148, 250, 251, 267, 269, 283, 284, 289, 296, 336, 343, 344, 348, 544, 545, 546, 555, 571, 574, 592, 614, 3770, 3770, 3770, 3770], "ζ = 1/2": [44, 44, 53, 53, 53, 53, 59, 59, 65, 65, 75, 75, 78, 78, 81, 81, 86, 86, 94, 94, 151, 151, 156, 156, 257, 257, 259, 259, 275, 275, 275, 275, 353, 353, 353, 353, 544, 544, 548, 548, 573, 573, 615, 615, 3769, 3769, 3769, 3769]}, "(0, 0, ζ)": {"ζ = 0": [0, 0, 0, 36, 42, 44, 46, 47, 48, 52, 60, 61, 65, 76, 77, 79, 83, 89, 95, 102, 103, 106, 149, 153, 249, 252, 285, 289, 299, 299, 310, 311, 317, 318, 322, 331, 544, 545, 549, 556, 557, 563, 567, 590, 3770, 3771, 3771, 3771], "ζ = 1/4*": [12, 13, 22, 33, 38, 40, 42, 51, 52, 57, 60, 61, 62, 73, 77, 78, 85, 88, 97, 102, 103, 104, 149, 153, 250, 252, 286, 288, 299, 299, 310, 311, 317, 318, 324, 330, 544, 546, 550, 554, 559, 563, 569, 586, 3770, 3771, 3772, 3772], "ζ = 1/2": [24, 24, 26, 26, 40, 40, 42, 42, 57, 57, 57, 57, 69, 69, 76, 76, 87, 87, 101, 101, 103, 103, 151, 151, 251, 251, 287, 287, 299, 299, 310, 310, 317, 317, 327, 327, 546, 546, 552, 552, 561, 561, 577, 577, 3770, 3770, 3772, 3772]}}, "density_of_states": {"bin_width_cm-1": 200, "percent_of_modes": [50, 25, 15, 1, 0, 0, 0, 0, 0, 0, 0, 0, 0, 0, 0, 0, 0, 0, 8]}, "mean_frequency_cm-1": 521, "mean_frequency_by_element_cm-1": {"Sr": 113, "O": 355, "H": 1554, "I": 63}, "debye_temperature_of_the_mean_frequency_K": 1000, "widest_gap_cm-1": 3153, "branch_groups": [{"branches": 24, "range_cm-1": [0, 159], "kinetic_energy_percent": {"I": 50, "Sr": 45}}, {"branches": 12, "range_cm-1": [249, 354], "kinetic_energy_percent": {"O": 85, "Sr": 10}}, {"branches": 8, "range_cm-1": [542, 616], "kinetic_energy_percent": {"H": 94}}, {"branches": 4, "range_cm-1": [3769, 3773], "kinetic_energy_percent": {"H": 94}}], "zero_point_energy_meV_per_atom": 96.9, "vibrational_free_energy_meV_per_atom": {"50 K": 96, "100 K": 91, "200 K": 71, "298 K": 42, "600 K": -82, "1000 K": -300}, "vibrational_entropy_J_per_K_mol_atoms": {"50 K": 6.1, "100 K": 13.5, "200 K": 24.1, "298 K": 31.6, "600 K": 46.4, "1000 K": 57.8}, "isochoric_heat_capacity_J_per_K_mol_atoms": {"50 K": 8.5, "100 K": 12.9, "200 K": 17.6, "298 K": 19.9, "600 K": 22.0, "1000 K": 22.8}, "isochoric_specific_heat_at_298_K_J_per_g_K": 0.344, "mean_on_site_force_constant_N_per_m": {"Sr": 95, "O": 342, "H": 277, "I": 33}, "rms_displacement_along_one_axis_at_298_K_Å": {"Sr": 0.134, "O": 0.13, "H": 0.221, "I": 0.141}, "rms_displacement_along_one_axis_at_0_K_Å": {"Sr": 0.049, "O": 0.067, "H": 0.16, "I": 0.048}, "rms_displacement_by_axis_at_298_K_Å": {"Sr": {"a": 0.132, "b": 0.114, "c": 0.154}, "O": {"a": 0.127, "b": 0.124, "c": 0.14}, "H": {"a": 0.212, "b": 0.249, "c": 0.198}, "I": {"a": 0.135, "b": 0.143, "c": 0.144}}}, "structure": {"cell": {"a": 7.754, "b": 4.26, "c": 10.823}, "sites": [["Sr", "4c", 0.1779, 0.25, 0.0792], ["O", "4c", 0.3678, 0.25, 0.4692], ["H", "4c", 0.2834, 0.25, 0.4037], ["I", "4c", 0.4736, 0.25, 0.8203]], "relaxed_in": "r²SCAN", "starting_structure": "a calculated one from the Materials Project"}, "ground_state": {"method": "r²SCAN", "program": "dft", "energy_above_hull_meV_per_atom": 0, "magnetic_order": "none"}, "notes_on_the_results": {"notes": ["The zone's boundary is listed only where a wave doubles the cell. The softest mode there has 54% of its kinetic energy on I and 38% on Sr, and moves the atoms mostly along b."]}, "run_times": {"this_property": ["r²SCAN single point, 17 runs (16 atoms, 32 k-points): 17 to 26 s each on 4 vCPUs (AMD EPYC), summing to 6.3 min.", "r²SCAN single point, 72 runs: from 14 s (32 atoms, 16 k-points) to 36 s (64 atoms, 8 k-points) on 16 vCPUs (AMD EPYC), summing to 25 min.", "r²SCAN DFPT permittivity and Born charges with their ground state (16 atoms, 36 k-points, further k-points of its own for the field's response): 44 s on 16 vCPUs (AMD EPYC).", "phonopy, phonon spectrum and thermal properties from given force constants (16 atoms): 3 s on 4 vCPUs (AMD EPYC).", "phonopy, phonon density of states from given force constants (16 atoms): 2 s on 4 vCPUs (AMD EPYC).", "phonopy, phonon dispersion from given force constants (16 atoms): 2 s on 4 vCPUs (AMD EPYC).", "Together these used 7.2 vCPU-hours."]}}